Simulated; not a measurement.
{"formula": "InCl", "space_group": "Cmcm", "property": "lattice thermal conductivity", "of": {"temperature_K": 300}, "method": {"name": "harmonic phonons by finite displacements in r²SCAN+rVV10", "program": "Our DFT code for the forces and phonopy 4.13 for the interpolation, with our own scripts for the force constants and sums", "known_error": "In our tests of r²SCAN, 11 of 136 crystals with a measured structure had an imaginary mode, and in 7 crystals whose lowest mode was at 20i to 73i cm⁻¹, VASP's lay within 9 cm⁻¹ of it."}, "notes": ["Wavevectors q are in the reciprocal axes of the conventional cell.", "The remaining notes are on the crystal's structure and ground state.", "The gap of a halide in r²SCAN+rVV10 is typically 25 to 35% too narrow, by our tests."], "caution": "Some of these results are doubtful; see the notes after them.", "values": {"conductivity_W_per_m_K": null}, "structure": {"cell": {"a": 4.187, "b": 12.122, "c": 4.434}, "sites": [["In", "4c", 0, 0.1075, 0.25], ["Cl", "4c", 0, 0.3395, 0.25]], "relaxed_in": "r²SCAN+rVV10", "starting_structure": "a calculated one from the Materials Project"}, "ground_state": {"method": "r²SCAN+rVV10", "program": "our DFT code", "energy_above_hull_meV_per_atom": 7, "magnetic_order": "none"}, "notes_on_the_results": {"notes": ["No conductivity was calculated, since the Boltzmann equation needs every phonon to be real.", "There are imaginary modes at 2 of the 12 wavevectors that were calculated. The lowest calculated mode is 32i cm⁻¹ at q = (1/2, 0, 1/2). It has 90% of its kinetic energy on Cl and 10% on In. Cl moves furthest. So the crystal would distort at 0 K, unless zero-point motion prevents it. Heat can make such a structure stable, which harmonic phonons can't show.", "The remaining notes are on the crystal's structure and ground state.", "The crystal's relaxation began in space group Cmc2_1 with 4 atoms in the primitive cell, and ended within 0.03 Å of the higher symmetry of space group Cmcm."]}, "run_times": {"this_property": ["Our DFT code, r²SCAN+rVV10 single point, 7 runs (4 atoms, 288 k-points): 7 to 14 s each on 4 vCPUs (AMD EPYC), summing to 83 s.", "Our DFT code, r²SCAN+rVV10 single point, 36 runs: from 7 s (8 atoms, 144 k-points) to 17 s (16 atoms, 72 k-points) on 16 vCPUs (AMD EPYC), summing to 7.6 min.", "Our DFT code, r²SCAN DFPT permittivity and Born charges with their ground state (4 atoms, 200 k-points, further k-points of its own for the field's response): 25 s on 4 vCPUs (AMD EPYC).", "phonopy, phonon spectrum and thermal properties from given force constants (4 atoms): 2 s on 4 vCPUs (Intel Xeon).", "phonopy, phonon density of states from given force constants (4 atoms): 2 s on 4 vCPUs (Intel Xeon).", "Together these used 2.2 vCPU-hours."]}}